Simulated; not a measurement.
{"formula": "ZnGeF4", "space_group": "P-1", "property": "band gap under pressure", "method": {"name": "r²SCAN+rVV10, from cells of slightly less and more volume with the shape and atoms relaxed, at 0 K", "program": "dft", "known_error": "In our tests of r²SCAN on nine mostly stiff crystals without moments, the gap's dE/d ln V was on average 1.0 eV from the measured one and its dE/dP 7 meV per GPa, though a soft crystal's error per GPa can be many times that."}, "notes": ["Its molecules, chains or layers are only weakly bound to one another, so the modulus, and any slope per GPa, is rough.", "The remaining notes are on the crystal's structure and ground state.", "The gap of a halide in r²SCAN+rVV10 is typically 25 to 35% too narrow, by our tests."], "structure": {"cell": {"a": 4.993, "b": 5.14, "c": 7.16, "alpha": 68.87, "beta": 66.49, "gamma": 85.5}, "sites": [["Zn", "1a", 0, 0, 0], ["Zn", "1e", 0.5, 0.5, 0], ["Ge", "2i", 0.2126, 0.7075, 0.5902], ["F", "2i", -0.0219, 1.0226, 0.287], ["F", "2i", 0.1668, 0.4464, 0.3099], ["F", "2i", 0.2179, 0.4126, 0.8584], ["F", "2i", 0.3863, 0.8674, 0.9058]], "relaxed_in": "r²SCAN+rVV10", "starting_structure": "a calculated one from the Alexandria database"}, "values": {"gap_slope_with_pressure_meV_per_GPa": -79.1, "gap_slope_with_log_volume_eV": 2.21, "least_direct_gap_slope_with_log_volume_eV": 2.21, "hydrostatic_bulk_modulus_GPa": 28.0}, "ground_state": {"method": "r²SCAN+rVV10", "program": "dft", "energy_above_hull_meV_per_atom": 76, "band_gap_eV": 4.36, "magnetic_order": "none"}, "notes_on_the_results": {"notes": ["With 2% less and more volume (steps of 0.02 in ln V), and the shape and atoms relaxed, the pressure changes by +0.62 and −0.50 GPa, which is a bulk modulus of 28.0 GPa. Each 1% of volume changes a by 0.34%, b by 0.12% and c by 0.60%, and the angles too.", "The r²SCAN+rVV10 gap changes by −44 meV when squeezed and by +45 meV when stretched, so dE/d ln V is 2.21 eV and dE/dP is −79.1 meV per GPa.", "The gap stays direct, so the least direct gap has nearly the same slope."]}, "run_times": {"this_property": ["r²SCAN+rVV10 relaxation in a fixed cell, 11 runs (12 atoms, 300 k-points): from 11 s (1 step) to 32 s (6 steps) on 16 vCPUs (AMD EPYC), summing to 3.6 min.", "r²SCAN+rVV10 single point with band energies, 3 runs (12 atoms, 72 k-points, bands at 93 k-points): 7 to 8 s each on 16 vCPUs (AMD EPYC), summing to 22 s.", "Together these used 64 vCPU-minutes."]}}